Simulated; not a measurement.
{"formula": "CdIn2Te4", "space_group": "I-4", "property": "the band gap in LAK, TASK, mTASK or HLE17, semilocal stand-ins for a hybrid", "method": {"name": "a meta-GGA made for gaps, starting from the crystal as relaxed in r²SCAN+rVV10", "program": "VASP 6.6.1", "settings": {"functional": "TASK"}, "run_in": "TASK", "in_general": "Each meta-GGA is self-consistent on the ground state's structure and magnetic order, without spin–orbit coupling. In our tests against measured gaps, mean errors for s–p semiconductors and wide-gap insulators were: TASK +0.1 and −0.5 eV, mTASK +0.4 and +0.5, LAK −0.2 and −2.4, HLE17 −0.3 and −1.7, and r²SCAN −0.6 and −2.5. All were low for oxides with empty d shells, and TASK averaged −0.7 in oxides and fluorides. VASP gives the levels, and our own scripts find the band edges. Any check in GPAW calls Libxc through a wrapper of our own for LAK and HLE17, and makes some of its PAW files afresh."}, "structure": {"cell": {"a": 6.292, "c": 12.475}, "sites": [["Cd", "2a", 0, 0, 0], ["In", "2b", 0, 0, 0.5], ["In", "2c", 0, 0.5, 0.25], ["Te", "8g", 0.2236, 0.2721, 0.6376]], "relaxed_in": "r²SCAN+rVV10", "starting_structure": "a measured one from the Crystallography Open Database"}, "values": {"band_gap_in_TASK_in_eV": 1.99, "excess_of_the_least_direct_gap_over_the_band_gap_in_TASK_in_eV": 0}, "notes_on_the_results": {"notes": ["Band gap in TASK, by VASP, on the structure that r²SCAN+rVV10 gave: 1.99 eV, direct, at Γ.", "Band gap in r²SCAN+rVV10 itself, by our DFT code in the ground state: 1.34 eV, direct, at Γ."]}, "run_times": {"this_calculation": ["VASP, TASK ground state and band-edge search (7 atoms, 36 k-points): 2.2 min on 16 vCPUs (AMD EPYC)."]}}